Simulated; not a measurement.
{"formula": "YNiRuGe2", "space_group": "I-4m2", "property": "relaxed structure and formation energy", "method": {"name": "r²SCAN", "program": "dft", "known_error": "On alloys and other crystals with few anions or none in our tests, it missed measured formation enthalpies by 0.05 eV per atom and volumes by 1.5% on average. Its competing phases and elements may have used any of our builds. Put on one zero, their energies agreed within 0.13 meV per atom in nine of ten, but about one magnetic run in fifty ended in another state."}, "notes": ["A learned potential took the relaxation's first steps, and DFT finished it. No distortion of lower symmetry was looked for, except any that an order of spins or orbitals brings, so the crystal may be unstable against one.", "The hull is built from a list of measured and predicted phases of these elements, in the same method. Most of those were relaxed by a learned potential and then loosely by DFT, which in a few left the potential's cell as it was.", "In our tests the cohesive energies of 22 transition metals missed by 0.4 eV per atom on average, and a compound carries its elements' errors in proportion.", "The states at the Fermi level are averaged over about 0.1 eV.", "Our list of phases has no other structure of this formula, so none was compared."], "values": {"formation_energy_eV_per_atom": -0.685, "energy_above_hull_meV_per_atom": 26, "cohesive_energy_eV_per_atom": 5.25, "band_gap_eV": 0.0, "states_at_fermi_level_per_eV_per_atom": 0.45, "unenhanced_sommerfeld_coefficient_mJ_per_K2_per_mol_of_atoms": 1.07, "density_g_per_cm3": 7.84, "volume_Å3_per_atom": 16.69, "magnetic_order": "none", "dimensions_of_bonding": 3, "is_polar": false, "nearest_neighbours_Å": {"Ni–Ge": 2.4, "Ru–Ge": 2.4, "Y–Ge": 3.11}, "neighbours": {"Y": "8 Ge at 3.11 Å, 4 Ni at 3.28 Å and 4 Ru at 3.28 Å", "Ni": "4 Ge at 2.40 Å, 4 Ru at 2.84 Å and 4 Y at 3.28 Å", "Ru": "4 Ge at 2.40 Å, 4 Ni at 2.84 Å and 4 Y at 3.28 Å", "Ge": "2 Ni at 2.40 Å, 2 Ru at 2.40 Å, 1 Ge at 2.56 Å and 4 Y at 3.11 Å"}, "lowest_mixture_of_other_formulas": [{"formula": "YNi2Ge2", "space_group": "I4/mmm", "share_of_atoms": 0.5, "formation_energy_eV_per_atom": -0.717, "structure_is_from": "the Materials Project"}, {"formula": "YRu2Ge2", "space_group": "I4/mmm", "share_of_atoms": 0.5, "formation_energy_eV_per_atom": -0.705, "structure_is_from": "the Materials Project"}], "energy_above_that_mixture_meV_per_atom": 26}, "structure": {"cell": {"a": 4.013, "c": 10.362}, "sites": [["Y", "2a", 0, 0, 0], ["Ni", "2c", 0, 0.5, 0.25], ["Ru", "2d", 0, 0.5, 0.75], ["Ge", "4e", 0, 0, 0.3764]], "relaxed_in": "r²SCAN", "before_relaxation": {"source": "a calculated one, made by putting other elements into a structure from the Materials Project or the Crystallography Open Database and relaxing it with the learned potential PET-OMat", "space_group": "I-4m2", "cell": {"a": 4.034, "c": 10.445}, "sites": [["Y", "2a", 0, 0, 0], ["Ni", "2c", 0, 0.5, 0.25], ["Ru", "2d", 0, 0.5, 0.75], ["Ge", "4e", 0, 0, 0.3772]]}}, "notes_on_the_results": {"notes": ["The formation energy is relative to hcp Y (ferromagnetic in r²SCAN, unlike the real metal; the moments lower that metal by about 40 meV per Y atom), ferromagnetic fcc Ni, hcp Ru and diamond Ge.", "No lower state came from starting with parallel or opposed spins."]}, "run_times": {"relaxation_and_ground_state": ["r²SCAN single point, 11 runs: from 4 s (5 atoms, 400 k-points, light settings) to 3.2 min (10 atoms, 288 k-points, spin-polarised, light settings) on 4 vCPUs, summing to 5.5 min.", "r²SCAN relaxation (5 atoms, 512 k-points, 4 steps): 24 s on 4 vCPUs (Intel Xeon Platinum 8223CL).", "r²SCAN single point with band energies (5 atoms, 512 k-points, bands at 284 k-points): 47 s on 4 vCPUs (Intel Xeon Platinum 8175M).", "Together these used 27 vCPU-minutes."]}}